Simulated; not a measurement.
{"formula": "Fe6O5F7", "space_group": "C2", "property": "effective masses", "method": {"name": "r²SCAN+U without spin–orbit coupling or phonons, as the bare bands' conductivity masses, averaged over each edge's carriers at 300 K", "program": "The DFT code and BoltzTraP2 26.3.1"}, "notes": ["A carrier's mass is the harmonic mean over directions.", "The distance to the next band is the least at one k-point, among the states within 0.1 eV of the edge.", "A density-of-states mass is that of one band with both spins which would hold as many carriers.", "The moments are held in their order, which a real crystal may have lost at 300 K. Another order, even of nearly the same energy, can halve or double a heavy mass.", "Values are capped at 50 mₑ. A heavier mass is only rough, and the interpolation's noise can make it far too light.", "These masses can depend strongly on the U, and with the same U two codes differed by a quarter in one of our tests. Real carriers in such a crystal may hop as small polarons, which are left out.", "Coordinates of k are in the reciprocal axes of the conventional cell.", "The remaining notes are on the crystal's structure and ground state.", "In our tests on five chlorides and bromides, the gap in r²SCAN with a U was up to 1.5 eV too narrow. We have tested no fluoride, whose gap may be several eV too narrow.", "r²SCAN+U can choose the wrong magnetic order, or give one to a crystal that really has none."], "caution": "Some of these results are doubtful; see the notes after them.", "values": {"electron_mass_mₑ": "over 50", "electron_masses_by_direction_mₑ": {"along b": "over 50", "at 3° from the normal to the ab plane": "over 50", "at 3° from a": "over 50"}, "electron_density_of_states_mass_mₑ": 19, "effective_density_of_conduction_states_at_300_K_per_cm3": 2.1e+21, "conduction_bottom_at": "zone-boundary point k = (0, 0, 0.5)", "distance_to_the_next_conduction_band_of_its_spin_eV": 0.08, "distance_to_the_conduction_bottom_of_the_other_spin_eV": 0.07, "hole_mass_mₑ": "over 50", "hole_masses_by_direction_mₑ": {"along c": "over 50", "along b": "over 50", "along a": "over 50"}, "hole_density_of_states_mass_mₑ": 15, "effective_density_of_valence_states_at_300_K_per_cm3": 1.5e+21, "valence_top_at": "zone-boundary point k = (0, 1, 0.5)", "distance_to_the_next_valence_band_of_its_spin_eV": 1.11, "distance_to_the_valence_top_of_the_other_spin_eV": 0.84}, "structure": {"cell": {"a": 6.475, "b": 6.797, "c": 9.166, "beta": 90.49}, "sites": [["Fe", "2a", 0, 0, 0], ["Fe", "2b", 0, 0.5337, 0.5], ["Fe", "4c", 0.0122, 0.0385, 0.6548], ["Fe", "4c", 0.0347, 0.544, 0.1591], ["O", "2a", 0, 0.7243, 0], ["O", "4c", 0.1808, 0.034, 0.8352], ["O", "4c", 0.1994, 0.0374, 0.4964], ["F", "2a", 0, 0.3348, 0], ["F", "4c", 0.0078, 0.3348, 0.3156], ["F", "4c", 0.0069, 0.7384, 0.3193], ["F", "4c", 0.2138, 0.0288, 0.1651]], "relaxed_in": "r²SCAN+U (U = 2.5 eV on Fe)", "starting_structure": "a calculated one from the Materials Project"}, "ground_state": {"method": "r²SCAN+U", "program": "dft", "energy_above_hull_meV_per_atom": 34, "magnetic_order": "ferrimagnetic"}, "notes_on_the_results": {"notes": ["Electrons, whose edge lies at the zone-boundary point k = (0, 0, 0.5): 77 mₑ along b, 99 at 3° from the normal to the ab plane and 130 at 3° from a, with a harmonic mean of 97. Their density-of-states mass, that of one band with both spins which would hold as many carriers as all their valleys do, is 19.1 mₑ. At the edge's own wavevector, the next band of its spin lies 0.19 eV higher. Among the states within 0.1 eV of the edge, that vertical distance falls to about 0.08 eV. The other spin's edge lies about 0.07 eV higher.", "Holes, whose edge lies at the zone-boundary point k = (0, 1, 0.5): 73 mₑ along c, 97 along b and 110 along a, with a harmonic mean of 90. Their density-of-states mass, that of one band with both spins which would hold as many carriers as all their valleys do, is 15.2 mₑ. At the edge's own wavevector, the next band of its spin lies 1.42 eV lower. Among the states within 0.1 eV of the edge, that vertical distance falls to about 1.11 eV. The other spin's edge lies about 0.84 eV lower."], "on_the_method": {"known_error": "We have no test on magnets or on bands as narrow as its electrons' and holes', whose masses depend strongly on the functional and the U, and whose real carriers often hop as small polarons."}}, "run_times": {"this_property": ["r²SCAN+U single point with band energies, 5 runs (18 atoms, 192 k-points, spin-polarised): from 20 s (bands at 1 k-point) to 91 s (bands at 320 k-points) on 16 vCPUs (AMD EPYC), summing to 4.3 min.", "BoltzTraP2, band interpolation and Boltzmann transport (18 atoms, 12 bands, 126 irreducible k-points): 8 s on 4 vCPUs (Intel Xeon).", "Together these used 70 vCPU-minutes."]}}